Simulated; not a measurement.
{"formula": "GaAs3O9", "space_group": "Cc", "property": "dielectric response", "method": {"name": "r²SCAN perturbation theory, at 0 K", "program": "dft", "known_error": "In our tests against measurements, in r²SCAN, electronic permittivities of main-group and closed-shell compounds were typically 4% too high (65 crystals), and static ones under 20 were 4% off (85, mostly measured at room temperature)."}, "notes": ["The indices and the reflectance, at normal incidence, hold well below the gap and above the vibrations, and the polarisability is by Clausius and Mossotti's relation. A single permittivity is a mean over directions, and the single index and the reflectance follow from the mean electronic permittivity. The principal indices are listed lowest first, and the birefringence is their spread.", "Tensors have x along a and y in the plane of a and b, and a Born tensor is that of the atom at its site's listed position, with a row for each direction of the field. An element's sites are numbered in the structure's order.", "The listed frequencies are harmonic, at Γ and transverse, with each degenerate set given once. Stability away from Γ wasn't calculated.", "The static permittivity is for a cell that keeps its shape, so it leaves out any part from a piezoelectric strain.", "The remaining notes are on the crystal's structure and ground state.", "The gap in r²SCAN is typically 20 to 30% too narrow, by our tests."], "structure": {"cell": {"a": 13.481, "b": 6.665, "c": 9.672, "beta": 126.99}, "sites": [["Ga", "4a", 0, 0.2343, 0], ["As", "4a", 0.1295, 0.104, 0.8167], ["As", "4a", 0.2393, 0.4605, 0.7281], ["As", "4a", 0.3694, 0.0806, 0.6803], ["O", "4a", 0.0122, 0.1046, 0.8276], ["O", "4a", 0.1217, 0.0455, 0.1757], ["O", "4a", 0.1427, 0.3471, 0.7668], ["O", "4a", 0.1495, 0.3823, 0.0697], ["O", "4a", 0.2655, 0.2755, 0.6255], ["O", "4a", 0.2779, 0.0851, 0.0107], ["O", "4a", 0.3628, 0.4584, 0.4154], ["O", "4a", 0.404, 0.0309, 0.3562], ["O", "4a", 0.4819, 0.166, 0.6757]], "relaxed_in": "r²SCAN", "starting_structure": "a calculated one from the Alexandria database"}, "values": {"static_permittivity": 7.32, "electronic_permittivity": 3.13, "ionic_permittivity": 4.19, "refractive_index": 1.77, "principal_refractive_indices": [1.755, 1.772, 1.777], "birefringence": 0.022, "reflectance_below_the_gap": 0.077, "electronic_polarisability_Å3_per_formula_unit": 17.2, "static_permittivity_tensor": [[7.12, 0, -0.05], [0, 7.98, 0], [-0.05, 0, 6.85]], "electronic_permittivity_tensor": [[3.15, 0, -0.02], [0, 3.14, 0], [-0.02, 0, 3.09]], "born_charges_e": [{"site": "Ga", "mean": 3.79, "tensor": [[3.83, -0.06, -0.83], [0.29, 3.84, -0.02], [0.88, -0.21, 3.7]]}, {"site": "As1", "mean": 3.76, "tensor": [[3.5, 0.9, 0.06], [-0.68, 3.75, -0.15], [-0.14, 0.24, 4.04]]}, {"site": "As2", "mean": 3.77, "tensor": [[3.89, -0.33, 0.28], [0.47, 4.18, 0.34], [-0.28, -0.16, 3.24]]}, {"site": "As3", "mean": 3.75, "tensor": [[3.83, -0.12, 0.64], [-0.1, 3.71, -0.28], [-0.65, 0.55, 3.71]]}, {"site": "O1", "mean": -1.6, "tensor": [[-2.17, 0.24, 0.47], [0.36, -1.25, -0.24], [0.35, -0.23, -1.37]]}, {"site": "O2", "mean": -1.58, "tensor": [[-1.22, 0.19, 0.03], [-0.1, -1.71, 0.78], [0.06, 0.77, -1.82]]}, {"site": "O3", "mean": -1.79, "tensor": [[-1.94, -1.09, 0.28], [-1.04, -2.36, 0.36], [0.43, 0.49, -1.08]]}, {"site": "O4", "mean": -1.63, "tensor": [[-1.52, -0.43, -0.35], [-0.45, -1.8, -0.65], [-0.45, -0.54, -1.56]]}, {"site": "O5", "mean": -1.82, "tensor": [[-1.99, 1.26, 0.18], [1.15, -2.44, -0.23], [0.4, -0.41, -1.04]]}, {"site": "O6", "mean": -1.84, "tensor": [[-1.27, 0.22, -0.64], [0.43, -1.36, 0.94], [-0.68, 0.79, -2.89]]}, {"site": "O7", "mean": -1.61, "tensor": [[-1.56, 0.45, -0.56], [0.6, -1.59, 0.66], [-0.49, 0.42, -1.67]]}, {"site": "O8", "mean": -1.59, "tensor": [[-1.16, -0.11, -0.05], [0.12, -1.7, -0.76], [0.12, -0.79, -1.91]]}, {"site": "O9", "mean": -1.62, "tensor": [[-2.23, -0.51, 0.48], [-0.39, -1.25, 0.23], [0.45, 0.15, -1.36]]}], "infrared_active_frequencies_cm-1": [84, 86, 91, 104, 112, 113, 114, 132, 141, 146, 149, 172, 176, 183, 185, 188, 196, 205, 206, 212, 218, 223, 230, 239, 243, 255, 258, 267, 272, 282, 284, 284, 291, 313, 314, 324, 329, 335, 338, 358, 371, 380, 385, 394, 403, 408, 423, 427, 436, 451, 458, 476, 499, 499, 503, 546, 552, 802, 820, 828, 832, 869, 869, 896, 903, 918, 919, 920, 927, 940, 944, 950, 952, 970, 1017], "permittivity_that_each_adds": [0.01, 0.01, 0.01, 0.04, 0.01, 0.0, 0.0, 0.01, 0.0, 0.05, 0.0, 0.0, 0.01, 0.03, 0.26, 0.03, 0.01, 0.05, 0.02, 0.18, 0.06, 0.18, 0.08, 0.41, 0.31, 0.02, 0.04, 0.01, 0.01, 0.21, 0.24, 0.22, 0.07, 0.05, 0.06, 0.02, 0.0, 0.16, 0.01, 0.01, 0.03, 0.04, 0.02, 0.01, 0.1, 0.05, 0.01, 0.09, 0.0, 0.07, 0.0, 0.02, 0.03, 0.04, 0.03, 0.04, 0.01, 0.1, 0.0, 0.0, 0.16, 0.15, 0.02, 0.01, 0.0, 0.0, 0.02, 0.07, 0.04, 0.02, 0.0, 0.01, 0.03, 0.01, 0.0], "other_optical_frequencies_cm-1": [], "highest_polar_longitudinal_frequency_cm-1": 1017}, "ground_state": {"method": "r²SCAN", "program": "dft", "energy_above_hull_meV_per_atom": 34, "magnetic_order": "none"}, "notes_on_the_results": {"notes": ["Of the 4.19 that the ions add to the mean permittivity, 0.41 comes from the vibration at 239 cm⁻¹ (kinetic energy 48% Ga, 38% O and 14% As). The lowest vibration that adds 0.1 or more is at 185 cm⁻¹ (63% O, 20% As and 17% Ga), and adds 0.26. The polar vibrations' mean frequency, weighted by what each adds and taken over inverse squares, is 272 cm⁻¹. That leaves out those under 114 cm⁻¹, which together add only 0.10.", "The lowest optical vibration's kinetic energy is 64% O and 33% As, and the highest one's 82% O and 18% As."]}, "run_times": {"this_property": ["r²SCAN DFPT Γ-point phonons, permittivity and Born charges with their ground state (26 atoms, 36 k-points, further k-points of its own for the field's response): 3.5 min on 16 vCPUs (Intel Xeon)."]}}